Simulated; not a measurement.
{"formula": "TaRh3", "space_group": "Pm-3m", "property": "the formation energy and the cohesive energy", "method": {"name": "the RPA on formation and cohesion, starting from the crystal as relaxed in r²SCAN", "program": "VASP 6.6.1", "as_run": ["VASP calculated the energy by the RPA, with exact exchange, on r²SCAN's orbitals, for the structure that r²SCAN relaxed, and moved no atom."], "by_quantity": ["formation energy, cohesive energy: RPA"], "in_general": "Exact exchange plus correlation in the random-phase approximation (RPA), on r²SCAN's orbitals, for the relaxed crystal, its elements and most free atoms, without vibrations. It takes metals and magnets. In our tests it missed 41 measured formation enthalpies by 0.05 eV per atom on average, and r²SCAN by 0.07. Twelve light insulators' cohesive energies were 0.1 to 0.4 eV per atom below the measurements in Goldzak et al. (2022). VASP gives the exchange and correlation energies. In a second check, our DFT code repeats them for the crystal and most elements, but no free atom. Our own scripts combine and extrapolate runs with several cutoffs, k-meshes, boxes and frozen cores.", "caveats": ["The error is judged from the changes with the k-mesh and from tests against a second program. The cohesive energy's error also has an allowance for the free atoms, which is largest, and partly a guess, for an open d shell. Both errors leave out the RPA's own error.", "The RPA's orbitals, r²SCAN's and not PBEsol's, were chosen here partly because they matched measured energies and volumes slightly better, in tests that may have included this crystal."]}, "notes": ["VASP calculated the energy by the RPA, with exact exchange, on r²SCAN's orbitals, for the structure that r²SCAN relaxed, and moved no atom.", "The error is judged from the changes with the k-mesh and from tests against a second program. The cohesive energy's error also has an allowance for the free atoms, which is largest, and partly a guess, for an open d shell. Both errors leave out the RPA's own error. The calculations went as far as 125 k-points for TaRh₃."], "values": {"formation_energy_by_the_RPA_in_eV_per_atom": -0.62, "cohesive_energy_by_the_RPA_in_eV_per_atom": 6.87}, "structure": {"cell": {"a": 3.864}, "sites": [["Ta", "1a", 0, 0, 0], ["Rh", "3c", 0, 0.5, 0.5]], "relaxed_in": "r²SCAN", "starting_structure": "a measured one from the Crystallography Open Database"}, "notes_on_the_results": {"notes": ["Formation energy by the RPA: −0.62 ± 0.03 eV per atom, from bcc Ta (space group Im-3m) and fcc Rh (space group Fm-3m), whose energies were found beforehand. Solid Ta and Rh are as r²SCAN+rVV10 relaxed them.", "r²SCAN itself gives a formation energy of −0.649 eV per atom.", "Cohesive energy by the RPA: 6.87 ± 0.21 eV per atom, from free atoms, without zero-point motion. For comparison, it gives 8.1 ± 0.3 for bcc Ta and 5.7 ± 0.3 for fcc Rh, in eV per atom.", "r²SCAN itself gives a cohesive energy of 6.72 eV per atom. On the same structure as the RPA, exact exchange alone gives 0.1 eV per atom. All of these leave out spin–orbit coupling, which lowers a free atom of Ta, whose shell is open. That alone would make a measured cohesive energy lower, by up to about 0.25 eV per atom."], "on_the_method": {"uncertainty_of_the_calculation": {"formation energy": "0.03 eV per atom", "cohesive energy": "0.21 eV per atom"}}}, "run_times": {"this_calculation": ["Choice of k-meshes: 1 s on 4 vCPUs (AMD EPYC).", "VASP, r²SCAN ground state (4 atoms, 18×18×18 k-mesh): 1.7 min on 16 vCPUs (AMD EPYC).", "VASP, RPA@r²SCAN total energy with its ground state (4 atoms, 3×3×3 k-mesh, 460 eV cutoff, all bands, 307 eV response cutoff): 4.3 min on 32 vCPUs (AMD EPYC).", "VASP, RPA@r²SCAN total energy at reduced cutoffs with its ground state, 2 runs (4 atoms, 380 eV cutoff, bands to 220 eV, 150 eV response cutoff): 52 s (3×3×3 k-mesh) and 5.8 min (4×4×4 k-mesh) on 16 vCPUs (AMD EPYC).", "VASP, RPA@r²SCAN total energy at reduced cutoffs with its ground state (4 atoms, 5×5×5 k-mesh, 380 eV cutoff, bands to 220 eV, 150 eV response cutoff): 5.1 min on 32 vCPUs (Intel Xeon).", "Together these used 7.3 vCPU-hours."]}}